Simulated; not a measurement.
{"formula": "SrN2Br2", "space_group": "C2/m", "property": "electric field gradients and quadrupole couplings", "method": {"name": "r²SCAN+rVV10", "program": "dft", "known_error": "In our tests on 74 crystals, 83 quadrupole couplings of various elements lay typically 10% from the measured ones, and within 25% four times in five, though small ones can be far off."}, "notes": ["The gradients are for atoms at rest. Vzz is the tensor's principal value of largest size. A coupling is the size of eQVzz/h, for the isotope's tabulated quadrupole moment Q (Stone, IAEA, INDC(NDS)-0833, 2021).", "The remaining notes are on the crystal's structure and ground state.", "The gap in r²SCAN+rVV10 is typically 20 to 30% too narrow, by our tests."], "caution": "The crystal's structure or ground state is in some doubt; see the notes after the results.", "structure": {"cell": {"a": 7.852, "b": 4.553, "c": 9.161, "beta": 99.6}, "sites": [["Sr", "2a", 0, 0, 0], ["N", "4i", 0.0469, 0, 0.4621], ["Br", "4i", 0.3671, 0, 0.1725]], "relaxed_in": "r²SCAN+rVV10", "starting_structure": "a calculated one from the Alexandria database"}, "values": {"sites": {"Sr": {"Vzz_1e21_V_per_m2": 2.99, "asymmetry": 0.0, "isotope": "87Sr", "quadrupole_coupling_size_MHz": 22.1, "highest_NQR_line_MHz": 3.68}, "N": {"Vzz_1e21_V_per_m2": -11.4, "asymmetry": 0.0, "isotope": "14N", "quadrupole_coupling_size_MHz": 5.65, "highest_NQR_line_MHz": 4.24}, "Br": {"Vzz_1e21_V_per_m2": -3.21, "asymmetry": 0.09, "Vzz_axis": "at 58° to its shortest bond (to Sr)", "isotope": "79Br", "quadrupole_coupling_size_MHz": 23.9, "highest_NQR_line_MHz": 12.0}}}, "ground_state": {"method": "r²SCAN+rVV10", "program": "dft", "energy_above_hull_meV_per_atom": 49, "magnetic_order": "none"}, "notes_on_the_results": {"notes": ["By Löwdin's projections, Br's p orbital along the axis of Vzz holds 1.83 electrons, and the two across it 1.81 each on average. These counts move charge from anions to cations, so they compare only between sites with like neighbours, and to about 0.03 electron. In our tests an imbalance of under 0.2 electron followed the gradient poorly.", "The remaining notes are on the crystal's structure and ground state.", "Started from a learned potential's guess instead, DFT relaxes the crystal into another form, with space group P-3m1 and 29.05 Å³ per atom, which is 6 meV per atom lower, and which the energy above the hull doesn't count."]}, "run_times": {"this_property": ["r²SCAN+rVV10 single point with electric field gradients (5 atoms, 256 k-points): 22 s on 4 vCPUs (Intel Xeon).", "r²SCAN+rVV10 single point (5 atoms, 256 k-points): 25 s on 4 vCPUs (Intel Xeon).", "Together these used 3.1 vCPU-minutes."]}}